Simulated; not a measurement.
{"title": "Hf dissolved in NbC", "series": ["Guests in NbC, on the Nb site", "Hf in conducting carbides, on a metal's site"], "method": "Plane-wave PAW DFT in our DFT code, in a neutral periodic cell of the ideal crystal, of fixed size, at 0 K, with no zero-point energy or spin–orbit coupling. The learned potential PET-OMat-S 1.0 proposed starting structures, and gives none of the values. r²SCAN relaxed them with quicker settings: a 2×2×2 k-mesh, a smearing of 0.2 eV, coarser grids, larger cores for a host's late metals, and plane waves that fade out around 390 eV. r²SCAN's energies are single points at those structures, on a 5×5×5 mesh (interpolated from a coarser one) with that cutoff at 390 eV and a search for lower electronic and magnetic states, and are extrapolated from a smearing of 0.1 eV to none. PBEsol, RPBE and optB86b-vdW gave single points on the coarse mesh, with spin only where r²SCAN has moments and with those structures stretched to each one's own lattice, and take r²SCAN's correction for the mesh.", "definitions": "A solution energy is that of putting one guest atom in the crystal, and is positive where that costs energy. The guest comes from hexagonal close-packed Hf. A removed host atom goes to a reservoir at either of two limits. Each is where the host meets that pure element (body-centred cubic Nb; diamond) or, if that comes first, where the other element's vacancies cost nothing. Each method has its own limits, which are named as in r²SCAN. These are outer bounds, which ignore antisites, the host's other compounds and any that the guest would form. A relaxation volume is by how much the defect would swell a free crystal, from the cell's pressure. The strain energy is roughly what that swelling would take off the solution energy, and hasn't been taken off. A route's highest saddle includes the making of any vacancy, and so is its activation energy in equilibrium, along its easiest direction. Routes and sites that aren't listed aren't compared, and may be lower.", "known_errors": "These solution energies haven't been checked against measurements. In compounds, activation energies were on average 51% off the measured ones, and 9 of 10 were too high. That misses our mark for the values. In tests, a final mesh 1.6 times as dense moved 9 solution energies by 0.03 eV on average (0.9% of their size, and 0.06 eV at most). Cells of twice the size moved 15 solution energies by 0.05 eV on average (1.4% of their size, and 0.19 eV at most). VASP in our DFT code's place moved 9 solution energies by 0.01 eV on average (0.3% of their size, and 0.03 eV at most).", "doubts": ["Some of these results are doubtful; see the notes after them."], "host": {"name": "NbC", "structure": "rock salt", "space_group": "Fm-3m (225)", "r²SCAN lattice constants, Å": [4.482, 4.482, 4.482], "r²SCAN bulk modulus, GPa": 311, "supercell": "128 sites, at least 12.68 Å from their images", "formation energy, eV per atom": {"r²SCAN": -0.69, "PBEsol": -0.63, "RPBE": -0.61, "optB86b-vdW": -0.65}, "r²SCAN mean Bader charges, e": {"Nb": 1.85, "C": -1.85}, "r²SCAN chemical potentials, in eV from the pure elements'": {"Nb-rich (where C vacancies cost nothing)": {"Nb": -1.32, "C": -0.06}, "C-rich": {"Nb": -1.38, "C": 0.0}}}, "sites": {"on the Nb site": {"solution energy, eV": {"against pure Nb": {"r²SCAN": -0.96, "PBEsol": -0.82, "RPBE": -0.78, "optB86b-vdW": -0.87}, "Nb-rich (where C vacancies cost nothing)": {"r²SCAN": -2.28, "optB86b-vdW": -2.04}, "C-rich": {"r²SCAN": -2.35, "optB86b-vdW": -2.17}}, "agreement": "r²SCAN, PBEsol, RPBE and optB86b-vdW put its value against pure Nb from -0.96 to -0.78 eV, a spread of 19% of r²SCAN's value.", "in r²SCAN": {"guest's nearest atoms' distances, Å": {"C": [2.25, 2.26, 2.26, 2.27, 2.27, 2.27]}, "guest's Bader charge, e": 2.03, "guest's Bader volume, Å³": 10.5, "guest's moment, μB": 0.0, "relaxation volume, Å³": 2.1, "those distances in the perfect crystal, Å": {"C": [2.24, 2.24, 2.24, 2.24, 2.24, 2.24]}, "guest's distance from the site, Å": 0.02, "largest move of a host atom, Å": 0.04, "strain energy of the fixed cell, eV": 0.0, "atoms around the guest (x y z from it, Å)": "C 0.01 0.01 -2.25; C -2.26 0.01 0.01; C 0.01 -2.26 0.01; C 0.01 2.27 0.01; C 2.27 0.01 0.01; C 0.01 0.01 2.27; Nb 2.24 0.03 2.24; Nb 0.03 2.25 2.25; Nb 2.25 2.25 0.03; Nb -0.01 2.27 -2.23; Nb 2.27 -0.01 -2.22; Nb -2.23 2.27 -0.01; Nb -2.25 -2.25 0.03; Nb -2.23 -0.01 2.28; Nb 0.03 -2.25 -2.25; Nb -0.01 -2.23 2.28; Nb 2.27 -2.23 -0.01; Nb -2.25 0.03 -2.26"}}}, "compared": {"Nb-rich (where C vacancies cost nothing)": {"each route's highest saddle over the guest on its lowest site, eV": {"by Nb vacancies": {"r²SCAN": 8.31, "optB86b-vdW": 8.8}}}, "C-rich": {"each route's highest saddle over the guest on its lowest site, eV": {"by Nb vacancies": {"r²SCAN": 8.25, "optB86b-vdW": 8.68}}}}, "notes_on_the_results": {"doubts": ["In PBEsol and RPBE, unlike r²SCAN, this ideal crystal would gain by forming vacancies or its elements at any chemical potentials, so they have no values at the limits. In PBEsol that may come only from a slight distortion of the perfect supercell.", "The route by Nb vacancies has doubts, which its own record lists."]}, "run_times": ["r²SCAN relaxation of the perfect supercell, in our DFT code (128 atoms): 99 s on 16 vCPUs (AMD EPYC).", "r²SCAN single points at the full cutoff, on the fine mesh with a search for lower electronic states, and on the coarse mesh, in our DFT code (128 atoms): 658 s on 16 vCPUs (AMD EPYC).", "single points in PBEsol, RPBE, optB86b-vdW, in our DFT code (128 atoms): 96 s on 8 vCPUs (AMD EPYC).", "relaxations of a reference crystal or molecule in each functional, in our DFT code, 8 runs (1 to 8 atoms): 4 to 14 s each on 8 vCPUs (AMD EPYC).", "a search for single sites' forms with the learned potential PET-OMat-S 1.0, which only proposes structures (128 atoms): 45 s on 4 vCPUs (Intel Xeon).", "r²SCAN relaxations of one site, in our DFT code (128 atoms): 215 s on 8 vCPUs (AMD EPYC 9755).", "r²SCAN single points at the full cutoff, on the fine mesh with a search for lower electronic states, and on the coarse mesh, in our DFT code (128 atoms): 27 s on one H100.", "single points in PBEsol, RPBE, optB86b-vdW, in our DFT code (128 atoms): 25 s on one H100."]}